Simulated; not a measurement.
{"formula": "Ba2MnV2O8(OH)", "space_group": "P2_1/m", "property": "dielectric response", "method": {"name": "r²SCAN+U (U = 1.7 eV on Mn and 1 eV on V) finite displacements for the vibrations and the Born charges, by forces and Berry phases, and HSE06 perturbation theory for the electronic permittivity, at 0 K, in its magnetic order", "program": "dft", "known_error": "In our tests of this method on magnetic insulators in which HSE06 gave a value, most of them with a U, the electronic permittivity was typically 5% from the measured one (12 crystals, whose mean errors reached 10%), and the static one typically 7% (15, many measured at room temperature, whose mean errors reached 21%), but no tested crystal was molecular or hydrogen-bonded."}, "notes": ["Perturbation theory here doesn't take r²SCAN with spin, so the electronic permittivity is HSE06's, on the same structure.", "Harmonic stretches of bonds to H lie several per cent above the real ones.", "The indices and the reflectance, at normal incidence, hold well below the gap and above the vibrations, and the polarisability is by Clausius and Mossotti's relation. A single permittivity is a mean over directions, and the single index and the reflectance follow from the mean electronic permittivity. The principal indices are listed lowest first, and the birefringence is their spread.", "Tensors have x along a and y in the plane of a and b, and a Born tensor is that of the atom at its site's listed position, with a row for each direction of the field. An element's sites are numbered in the structure's order.", "The listed frequencies are harmonic, at Γ and transverse, with each degenerate set given once, and a negative one is imaginary. Stability away from Γ wasn't calculated.", "The remaining notes are on the crystal's structure and ground state.", "In our tests on oxides, the gap in r²SCAN with a U missed measured ones by 0.5 eV on average, and was about as often too wide as too narrow.", "r²SCAN+U can choose the wrong magnetic order, or give one to a crystal that really has none."], "caution": "Some of these results are doubtful; see the notes after them.", "structure": {"cell": {"a": 7.884, "b": 6.213, "c": 9.057, "beta": 112.2}, "sites": [["Ba", "2e", 0.2661, 0.25, 0.7584], ["Ba", "2e", 0.6764, 0.25, 0.5895], ["Mn", "2a", 0, 0, 0], ["V", "2e", 0.0489, 0.25, 0.3311], ["V", "2e", 0.4487, 0.25, 0.1736], ["O", "2e", 0.2142, 0.25, 0.0504], ["O", "2e", 0.2686, 0.25, 0.4528], ["O", "2e", 0.5699, 0.25, 0.054], ["O", "2e", 0.8368, 0.25, 0.9389], ["O", "2e", 0.9273, 0.25, 0.4469], ["O", "4f", 0.0059, 0.0132, 0.2145], ["O", "4f", 0.4947, 0.5307, 0.7048], ["H", "2e", 0.7422, 0.25, 0.9877]], "relaxed_in": "r²SCAN+U (U = 1.7 eV on Mn and 1 eV on V)", "starting_structure": "a measured one from the Crystallography Open Database"}, "values": {"static_permittivity": null, "electronic_permittivity": 3.72, "ionic_permittivity": null, "refractive_index": 1.93, "principal_refractive_indices": [1.895, 1.905, 1.983], "birefringence": 0.089, "reflectance_below_the_gap": 0.1, "electronic_polarisability_Å3_per_formula_unit": 23.3, "static_permittivity_tensor": null, "electronic_permittivity_tensor": [[3.63, 0, -0.11], [0, 3.63, 0], [-0.11, 0, 3.89]], "born_charges_e": [{"site": "Ba1", "mean": 2.83, "tensor": [[2.66, 0, -0.07], [0, 2.86, 0], [0.06, 0, 2.97]]}, {"site": "Ba2", "mean": 3.04, "tensor": [[3.02, 0, -0.03], [0, 2.78, 0], [-0.21, 0, 3.32]]}, {"site": "Mn", "mean": 3.41, "tensor": [[2.96, 0.38, -0.29], [-0.91, 3.57, 0.89], [-0.37, 0.57, 3.71]]}, {"site": "V1", "mean": 3.82, "tensor": [[3.45, 0, -0.42], [0, 3.79, 0], [-0.07, 0, 4.23]]}, {"site": "V2", "mean": 3.57, "tensor": [[3.69, 0, 0.19], [0, 3.3, 0], [0.11, 0, 3.73]]}, {"site": "O1", "mean": -2.12, "tensor": [[-3.1, 0, -1.14], [0, -1.36, 0], [-1.11, 0, -1.9]]}, {"site": "O2", "mean": -1.79, "tensor": [[-2.1, 0, -0.88], [0, -1.06, 0], [-1.18, 0, -2.21]]}, {"site": "O3", "mean": -1.83, "tensor": [[-2.83, 0, 1.17], [0, -0.87, 0], [0.96, 0, -1.8]]}, {"site": "O4", "mean": -1.72, "tensor": [[-2.05, 0, 0.03], [0, -2.11, 0], [0.05, 0, -1.01]]}, {"site": "O5", "mean": -1.82, "tensor": [[-2.6, 0, 1.19], [0, -0.86, 0], [1.38, 0, -2.01]]}, {"site": "O6", "mean": -2.12, "tensor": [[-1.16, -0.02, 0.43], [0.08, -2.45, -1.27], [0.35, -1.25, -2.74]]}, {"site": "O7", "mean": -1.99, "tensor": [[-1.31, -0.17, -0.03], [-0.06, -2.66, -1.03], [0.05, -1.14, -1.99]]}, {"site": "H", "mean": 0.82, "tensor": [[1.83, 0, -0.58], [0, 0.17, 0], [-0.43, 0, 0.45]]}], "infrared_active_frequencies_cm-1": [-6, 81, 82, 102, 104, 112, 125, 134, 138, 149, 160, 176, 181, 187, 209, 220, 227, 238, 239, 285, 296, 323, 342, 347, 349, 372, 378, 382, 396, 415, 473, 493, 495, 554, 697, 732, 764, 815, 834, 865, 898, 913, 976, 1122, 3024], "permittivity_that_each_adds": null, "other_optical_frequencies_cm-1": [42, 74, 82, 96, 99, 116, 129, 130, 145, 145, 161, 169, 170, 179, 197, 218, 225, 250, 282, 321, 326, 346, 354, 364, 373, 377, 386, 416, 442, 460, 495, 736, 740, 806, 819, 850, 863, 895, 925, 972, 1114, 3040], "highest_polar_longitudinal_frequency_cm-1": 3067}, "ground_state": {"method": "r²SCAN+U", "program": "dft", "energy_above_hull_meV_per_atom": 0, "magnetic_order": "ferromagnetic", "kind_of_order_is_decided_in_this_method": false}, "notes_on_the_results": {"notes": ["The static permittivity is too unsure to count as a result. A polar vibration, at 6i cm⁻¹, is too near zero to tell whether the crystal would distort, since for such a vibration a real frequency under 22 cm⁻¹ can't be told from an imaginary one. From the electrons and the real vibrations alone, the static permittivity would be 12.9 along b, and from 9.65 to 11.9 in the plane of a and c, with a mean of 11.5. That leaves out a polar vibration that came out imaginary or at zero, so a real crystal's value may be far higher for a field along that vibration's dipole.", "The lowest optical vibration's kinetic energy is 61% Ba and 35% O, and the highest one's 93% H.", "By site, the lowest vibration's kinetic energy is 41% Ba1, 20% Ba2 and 13% O3.", "Where the gap without exact exchange is narrow or closed, as it is here, HSE06's electronic permittivity can be far off.", "The structure's symmetry forbids piezoelectricity.", "For comparison, the crystal was relaxed again and calculated wholly in PBEsol, with a U of 3.9 eV on Mn and 2.4 eV on V. Its volume there is 2.0% smaller. Its gap on the k-mesh is then 0.98 eV. That gives a mean electronic permittivity of 4.30 and no firm static one, with the lowest vibration at 22i cm⁻¹. That relaxation, and any run in PBEsol with phonons or Berry phases, count in this record's times, but not in its values.", "The remaining notes are on the crystal's structure and ground state.", "The magnetic order is undecided, since the lowest states are too close to rank with confidence."]}, "run_times": {"this_property": ["r²SCAN+U finite-difference Γ-point phonons with their ground state, 2 runs (30 atoms, spin-polarised): 36 min (60 k-points) and 97 min (216 k-points) on 16 vCPUs.", "r²SCAN+U single point with Berry-phase polarisation, 56 runs (30 atoms, 120 k-points, spin-polarised): 48 s to 3.7 min each on 16 vCPUs, summing to 1.7 h.", "HSE06 single point (30 atoms, 24 k-points, spin-polarised): 10 min on 16 vCPUs (Intel Xeon).", "HSE06 DFPT permittivity and Born charges with their ground state (30 atoms, 24 k-points, further k-points of its own for the field's response, spin-polarised): 24 min on 32 vCPUs (Intel Xeon).", "PBEsol+U single point, 4 runs (30 atoms, spin-polarised): from 26 s (24 k-points) to 87 s (128 k-points) on 4 vCPUs, summing to 3.6 min.", "PBEsol+U search for the lowest filling of the orbitals (30 atoms, 9 k-points, spin-polarised, light settings): 9 s on 4 vCPUs (AMD EPYC 9R45).", "PBEsol+U relaxation (30 atoms, 48 k-points, spin-polarised, 7 steps): 2.1 min on 4 vCPUs (Intel Xeon 6975P-C).", "PBEsol+U single point with band energies, 2 runs (30 atoms, 100 k-points, spin-polarised): 88 s (bands at 29 k-points) and 5.1 min (bands at 92 k-points) on 4 vCPUs (Intel Xeon).", "PBEsol+U DFPT Γ-point phonons, permittivity and Born charges with their ground state (30 atoms, 60 k-points, further k-points of its own for the field's response, spin-polarised): 11 min on 16 vCPUs (Intel Xeon).", "PBEsol+U DFPT Γ-point phonons with their ground state (30 atoms, 216 k-points, spin-polarised): 23 min on 16 vCPUs (Intel Xeon).", "Together these used 88 vCPU-hours."]}}